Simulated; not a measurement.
{"material": "amorphous W₅₃B₃₇N₅Ta₅", "nominal_atomic_percent": {"B": 37.0, "N": 5.0, "Ta": 5.0, "W": 53.0}, "how_its_cells_were_made": "The learned potential PET-MAD-S 1.6 cooled 6 melts of about 100 atoms (starting temperature 4400 to 4500 K) at 120 K/ps, with its pressure corrected to DFT's, to 45% of their starting temperature, and then to 300 K in a few ps. VASP, in r²SCAN at one k-point, without spin, then relaxed each glass's atoms and volume at 0 K. Springs keep nitrogen atoms from pairing while a cell is hot, so a real melt might lose that nitrogen as gas. So fast a quench leaves more disorder than a real glass has, and the composition may really crystallise or unmix.", "cell": "Number 3 of 6. One cell's values scatter about the glass's.", "atoms_in_the_cell": {"B": 36, "N": 5, "Ta": 5, "W": 52}, "structure": {"method": "A learned potential's quench, relaxed in r²SCAN by VASP.", "cubic_cell_side_angstrom": 10.576, "positions_angstrom": {"B": [[7.73, 1.8, 4.26], [0.61, 6.17, 3.24], [3.51, 0.75, 9.08], [5.9, 7.75, 7.38], [2.66, 5.73, 9.46], [9.31, 1.36, 7.92], [10.11, 2.6, 3.42], [10.08, 0.84, 9.78], [0.62, 4.03, 0.19], [2.27, 1.92, 8.46], [3.08, 0.75, 7.4], [4.68, 3.26, 0.83], [8.47, 8.75, 3.72], [8.62, 7.64, 9.89], [2.63, 3.03, 4.05], [10.5, 10.41, 1.29], [10.58, 3.64, 6.57], [2.4, 9.66, 9.6], [5.53, 6.57, 10.02], [8.72, 0.4, 0.55], [6.43, 2.79, 8.1], [9.66, 6.8, 0.64], [9.24, 10.41, 6.85], [7.98, 5.21, 2.84], [7.15, 7.73, 4.54], [2.95, 0.83, 1.69], [9.4, 7.72, 8.35], [1.74, 8.98, 3.68], [6.96, 10.57, 10.43], [5.98, 9.52, 6.78], [4.38, 1.64, 1.45], [1.76, 7.4, 2.85], [3.11, 1.38, 4.39], [5.94, 1.51, 4.16], [8.44, 2.56, 2.83], [10.03, 8.96, 7.41]], "N": [[3.8, 6.56, 4.48], [5.56, 6.81, 2.09], [9.21, 5.24, 8.4], [1.11, 6.45, 7.09], [3.13, 8.32, 6.36]], "Ta": [[1.21, 0.77, 3.21], [1.8, 7.08, 5.16], [6.74, 1.01, 1.94], [0.23, 8.74, 10.12], [7.14, 0.81, 7.3]], "W": [[9.05, 6.62, 4.24], [6.79, 5.86, 6.03], [2.3, 10.05, 5.56], [9.94, 4.66, 2.22], [2.96, 3.59, 9.83], [4.43, 10.19, 0.21], [5.44, 1.81, 9.99], [6.2, 3.05, 5.76], [6.34, 8.65, 2.68], [6.27, 8.55, 9.49], [9.93, 2.24, 1.1], [8.95, 4.61, 10.26], [7.01, 3.68, 1.5], [6.07, 4.35, 9.59], [0.78, 4.23, 4.54], [7.47, 6.33, 8.47], [0.26, 2.91, 8.8], [4.09, 9.31, 7.93], [8.63, 9.92, 9.0], [8.42, 3.56, 7.49], [8.32, 8.92, 1.1], [0.75, 0.21, 7.84], [4.39, 10.54, 3.16], [1.9, 2.2, 6.1], [2.8, 5.25, 3.23], [2.13, 9.28, 1.42], [4.25, 5.46, 0.94], [0.42, 6.13, 9.13], [4.67, 0.62, 5.84], [10.42, 8.28, 2.52], [3.41, 7.69, 10.13], [1.44, 6.15, 0.98], [10.33, 9.34, 5.16], [6.05, 5.51, 3.58], [2.01, 4.68, 7.38], [1.61, 8.28, 7.74], [9.82, 1.6, 5.63], [4.75, 3.11, 3.17], [5.01, 8.04, 5.4], [4.53, 6.06, 8.11], [9.83, 5.84, 6.54], [4.07, 4.7, 5.62], [9.11, 0.34, 3.06], [7.01, 10.22, 4.76], [4.3, 2.7, 7.64], [7.94, 8.39, 6.59], [7.19, 6.44, 0.83], [1.6, 0.98, 10.52], [8.01, 2.02, 9.73], [8.54, 3.92, 4.72], [2.14, 3.11, 1.69], [3.86, 7.77, 2.68]]}}, "density": {"method": "The volume that VASP's r²SCAN gave after the learned potential's quench.", "known_error": "Against 31 measured amorphous metals it was 3% high on average, and its root-mean-square error in a change was 9%.", "g_per_cm3": 15.3}, "resistivity": {"method": "Calculated by the Kubo–Greenwood formula, in r²SCAN without spin, by our plane-wave PAW DFT code, at 500 eV on a shifted 3×3×3 mesh. The formula's delta function is broadened to a half-width of 0.1 eV at 1/e of its height. The conductivity is averaged over the axes. The structure is VASP's relaxed one, with no thermal motion, so the temperature enters only by the Fermi function. Spin–orbit coupling, localisation beyond the cell, and a real sample's impurities, voids and surfaces are left out.", "known_error": "It narrowly missed our bar on 93 measured amorphous metals with under 40% of Mn, Fe and Co. It was about 10% low on average, and the root-mean-square error of the logarithm was 26% (32% among films), against 53% for one constant. By a split made afterwards, the 71 that are based on transition metals give 21% against 28%, with 83% of clearly different pairs in the right order, where our bar is 85%. All ten that measure over 300 µΩ cm came out at 0.4 to 0.7 of that. Only one of the 93 held nitrogen, and none was a boride or phosphide of an early transition metal.", "at_300_k_microohm_cm": 167.0, "at_other_broadenings_microohm_cm": {"0.05 eV": 193.0, "0.2 eV": 157.0, "0.4 eV": 154.0}, "notes_on_the_results": {"cautions": ["Among the checked alloys that were calculated at 100 to 200 µΩ cm, one constant did as well as this method (22%), so a small difference from another such alloy may not be real."]}}, "density_of_states": {"method": "Our sums over the same levels, in r²SCAN without spin, by our plane-wave PAW DFT code, each broadened by exp(−x²/s²) with s = 0.15 eV, and counting both spins.", "known_error": "It wasn't checked against measurements. A measured Sommerfeld coefficient is larger than the bare one, by the electrons' coupling to vibrations and spins.", "at_the_fermi_level_per_ev_and_atom": 0.37}, "run_times": ["r²SCAN ground state and Kubo–Greenwood sums in our DFT code (98 atoms): 138 s on 16 vCPUs (AMD EPYC)."]}